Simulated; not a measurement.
{"formula": "MgFeF4", "space_group": "Cmmm", "property": "lattice thermal conductivity", "of": {"temperature_K": 300}, "method": {"name": "the phonons' Boltzmann equation with three-phonon, four-phonon and isotope scattering but none by spins, and wave-like tunnelling between branches, on forces from r²SCAN+U", "program": "The DFT code, phono3py 4.13 and FourPhonon 1.3, with our own scripts for the force constants", "known_error": "In our test of r²SCAN near 300 K on 44 crystals that are bonded in three dimensions, it lay typically 13% above single crystals' measured values and 50% above polycrystals', and one in ten was off by a factor of 2. None of those was a metal or a magnet, or held hydrogen."}, "notes": ["The crystal is taken as perfectly ordered, and any mixing of its elements on one kind of site, as in a solid solution, would usually lower the conductivity, and greatly if their masses differ widely.", "The conductivity is a mean over directions, for the perfect lattice as it is at 0 K, whether or not that survives to this temperature.", "The force constants were fitted to the forces in 76 randomly displaced supercells, with Born charges found by perturbation theory with PBEsol+U, on the crystal as relaxed in that, with a U of 3.5 eV on Fe.", "The strongest bonds set the cubic forces' share, which says little of a loosely held atom.", "The carriers' medians are weighted by the heat that each mode carries, and that of the free path needn't be the product of the other two. These medians follow whichever modes still carry the heat, so more scattering can raise them.", "Branches are counted from the lowest at each wavevector.", "The phonons' mesh has 2,142 wavevectors, and a listed mode's share of the heat is that of all its equivalent wavevectors together. The modes nearest Γ also stand for the longer waves that the mesh misses, so their shares, and those of the lowest frequencies, depend on the mesh.", "Tunnelling between branches is in the conductivity, and is left out of the shares of the heat and of the medians.", "An element's sites are numbered in the order in which the structure lists them.", "The heat capacity and the diffusivity too are the vibrations' alone.", "Wavevectors q are in the reciprocal axes of the conventional cell.", "The remaining notes are on the crystal's structure and ground state.", "In our tests on five chlorides and bromides, the gap in r²SCAN with a U was up to 1.5 eV too narrow. We have tested no fluoride, whose gap may be several eV too narrow.", "r²SCAN+U can choose the wrong magnetic order, or give one to a crystal that really has none."], "caution": "Some of these results are doubtful; see the notes after them.", "structure": {"cell": {"a": 6.608, "b": 6.663, "c": 3.155}, "sites": [["Mg", "2a", 0, 0, 0], ["Fe", "2c", 0.5, 0, 0.5], ["F", "4h", 0.1928, 0, 0.5], ["F", "4i", 0, 0.2935, 0]], "relaxed_in": "r²SCAN+U (U = 2.5 eV on Fe)", "starting_structure": "a calculated one from the Open Quantum Materials Database"}, "values": {"conductivity_W_per_m_K": 9.2, "conductivity_by_axis_W_per_m_K": {"a": 7.6, "b": 8.7, "c": 11}, "isotopically_pure_conductivity_W_per_m_K": 9.2, "conductivity_in_100_nm_grains_W_per_m_K": 7.5, "conductivity_by_axis_within_one_100_nm_grain_W_per_m_K": {"a": 6.1, "b": 6.9, "c": 9.4}, "frequency_below_which_heat_is_carried_in_100_nm_grains_cm-1": {"50%": 119, "90%": 293}, "percent_of_heat_by_the_lowest_three_branches_in_100_nm_grains": 50, "lattice_thermal_diffusivity_mm2_per_s": 3.0, "isochoric_heat_capacity_MJ_per_m3_K": 3.01, "heat_carriers": {"median_free_path_nm": 13, "median_speed_km_per_s": 3.1, "median_lifetime_ps": 4.0, "percent_of_heat_capacity_that_carries_half_the_heat": 3.5}, "frequency_below_which_heat_is_carried_cm-1": {"50%": 105, "90%": 274}, "percent_of_heat_by_frequency_cm-1": {"0 to 50": 17, "50 to 100": 30, "100 to 150": 22, "150 to 200": 12, "200 to 250": 8, "250 to 300": 4, "300 to 350": 3, "over 350": 4}, "percent_of_heat_by_branch": {"1": 24, "2": 22, "3": 10, "4": 14, "5": 5, "6": 5, "7 to 18": 20}, "modes_that_carry_the_most_heat": [{"branch": 3, "at": "q = (0, 0, 1/17)", "equivalent_wavevectors": 2, "frequency_cm-1": 42, "speed_km_per_s": 6.7, "lifetime_ps": 23, "percent_of_heat": 1.2}, {"branch": 3, "at": "q = (1/9, 1/7, 0)", "equivalent_wavevectors": 4, "frequency_cm-1": 55, "speed_km_per_s": 6.4, "lifetime_ps": 12, "percent_of_heat": 1.1}, {"branch": 2, "at": "q = (0, 1/7, 0)", "equivalent_wavevectors": 2, "frequency_cm-1": 27, "speed_km_per_s": 3.7, "lifetime_ps": 55, "percent_of_heat": 1.0}, {"branch": 3, "at": "q = (1/9, 0, 0)", "equivalent_wavevectors": 2, "frequency_cm-1": 42, "speed_km_per_s": 7.4, "lifetime_ps": 19, "percent_of_heat": 1.0}, {"branch": 2, "at": "q = (1/9, 1/7, 0)", "equivalent_wavevectors": 4, "frequency_cm-1": 42, "speed_km_per_s": 5.7, "lifetime_ps": 15, "percent_of_heat": 1.0}, {"branch": 1, "at": "q = (1/9, 1/7, 1/17)", "equivalent_wavevectors": 8, "frequency_cm-1": 33, "speed_km_per_s": 3.0, "lifetime_ps": 27, "percent_of_heat": 0.9}, {"branch": 2, "at": "q = (1/9, 1/7, 1/17)", "equivalent_wavevectors": 8, "frequency_cm-1": 46, "speed_km_per_s": 4.7, "lifetime_ps": 11, "percent_of_heat": 0.9}, {"branch": 1, "at": "q = (1/9, 0, 1/17)", "equivalent_wavevectors": 4, "frequency_cm-1": 25, "speed_km_per_s": 3.3, "lifetime_ps": 43, "percent_of_heat": 0.9}], "heat_capacity_weighted_anharmonic_linewidth_percent_of_frequency": 2.4, "cubic_forces_at_classical_thermal_displacements_percent_of_harmonic": 21, "four_phonon_percent_of_heat_carrying_phonons_scattering": 13, "tunnelling_percent_of_conductivity": 4}, "ground_state": {"method": "r²SCAN+U", "program": "dft", "energy_above_hull_meV_per_atom": 13, "magnetic_order": "antiferromagnetic", "kind_of_order_is_decided_in_this_method": false}, "notes_on_the_results": {"notes": ["Those differ slightly, which adds to the error of any difference between the runs, and can by itself fail a check.", "The forces are those of the antiferromagnetic state that was calculated, at 0 K. Its spins or orbitals then have less symmetry than the crystal, so the fit averages the force constants over their domains, and misses the harmonic forces by 4.1%. Heat that the spins carry is left out, and so is their scattering of phonons. That scattering would lower the lattice's part, above all where the spins are disordered. In our test at 300 K, MnF₂, MnO and MnTe, and NiO and Fe₂O₃ with a U, came out at 0.7 to 1.4 times their measured conductivities, but Cr₂O₃ at 3.4 times.", "The conductivity would be 17% higher without four-phonon scattering, and unchanged in the relaxation-time approximation.", "Our own correction for the longest sound waves, which phono3py's mesh samples poorly, gives 6% of the conductivity.", "The grains' walls are taken to scatter every phonon. The conductivity in grains includes 0.41 W/(m K) of tunnelling, which was calculated again with the walls' scattering added to the modes' widths. The values by axis within one grain include tunnelling.", "Tunnelling isn't calculated again for the mean values without four-phonon scattering and with one isotope of each element, but is held at 0.41 W/(m K).", "By the fitted force constants, the lowest optical mode at Γ is 66 cm⁻¹, with 100% of its kinetic energy on F (58% on F2 and 42% on F1); and the lowest mode of the waves that double the cell, at the zone-boundary point q = (1, 0, 0), is 82 cm⁻¹, moving the atoms mostly along a, with 53% of its kinetic energy on Fe, 26% on F (25% on F1) and 21% on Mg. A mode can be low because its atoms are heavy, so these shares needn't show which atom is held most loosely.", "A separate calculation of its harmonic spectrum, by frozen waves, found no imaginary mode at its own wavevectors.", "The remaining notes are on the crystal's structure and ground state.", "The magnetic order is undecided, since the lowest states are too close to rank with confidence.", "The gap depends on the order: in r²SCAN+U and on the same k-points, another state, with a net moment of 4.0 μB per formula unit, has a gap that is 0.19 eV narrower."]}, "run_times": {"this_property": ["Drawing of randomly displaced supercells: 2 s on 4 vCPUs (AMD EPYC).", "r²SCAN+U single point, 77 runs (spin-polarised): from 20 s (60 atoms, 4 k-points) to 2.7 min (60 atoms, 12 k-points) on 16 vCPUs (AMD EPYC), summing to 58 min.", "r²SCAN+U single point, 2 runs (36 atoms, 8 k-points, spin-polarised): 64 s to 3.2 min each on 4 vCPUs (AMD EPYC).", "r²SCAN+U single point (60 atoms, 2×2×2 k-mesh, spin-polarised): 21 min on 16 vCPUs (AMD EPYC).", "PBEsol+U single point, 5 runs (12 atoms, spin-polarised): from 6 s (32 k-points, light settings) to 24 s (270 k-points) on 4 vCPUs (AMD EPYC), summing to 57 s.", "PBEsol+U search for the lowest filling of the orbitals, 2 runs (12 atoms, 18 k-points, spin-polarised, light settings): 4 to 20 s each on 4 vCPUs (AMD EPYC).", "PBEsol+U relaxation (12 atoms, 72 k-points, spin-polarised, 5 steps): 9 s on 16 vCPUs (AMD EPYC).", "PBEsol+U single point with band energies, 2 runs (12 atoms, 270 k-points, spin-polarised): 8 s (bands at 25 k-points) and 11 s (bands at 147 k-points) on 16 vCPUs (AMD EPYC).", "PBEsol+U DFPT permittivity and Born charges with their ground state (12 atoms, 72 k-points, further k-points of its own for the field's response, spin-polarised): 28 s on 16 vCPUs (AMD EPYC).", "phono3py and FourPhonon, phonon Boltzmann transport with three-phonon scattering and randomly sampled four-phonon processes, after a fit of force constants to given forces (6 atoms, 2,142 three-phonon q-points): 6.1 min on 16 vCPUs (AMD EPYC).", "Together these used 23 vCPU-hours."]}}